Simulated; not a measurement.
{"material": "amorphous Al₀.₆B₀.₄O₁.₅ on SiGe", "family": "amorphous insulators on silicon, germanium and other cubic channels", "design": {"channel": "SiGe", "host": "Al", "guest": "B", "share": 0.4, "nitrogen": 0}, "what": "band alignment of amorphous Al₀.₆B₀.₄O₁.₅ and SiGe(001), as the mean of 10 stacks", "method": "A stack is periodic, with two abrupt interfaces on SiGe(001), and has no native oxide, interlayer, hydrogen or fixed charge. The insulator has just enough extra anions to take the electrons of the faces' cut bonds. The channel is an unstrained, ordered cell of eight atoms, and not a random alloy. The insulator was melted and quenched between the faces by the learned potential PET-MAD, with every mass set to 25 u, under restraints that keep the channel whole, its back bonds free of anions, the anions apart and the film unpolarised. Then r²SCAN relaxed it for up to about eight steps at one k-point, with the channel's inner planes held, and lined up the two sides by the potentials at their atoms. The insulator's edges are medians over 6 cells of the glass alone, which PET-MAD quenched and r²SCAN relaxed. They are from PBE0 with 1/ε∞ of exact exchange, in one snapshot of PET-MAD's zero-point and 300 K vibrations. The channel's edges are HSE06's at r²SCAN's lattice, with the valence edge raised as spin–orbit coupling raises r²SCAN's. The code is our DFT code, but for the channel's lattice and spin–orbit shift and the glass's ε∞, which are VASP's. The optical permittivity is from r²SCAN in VASP.", "check_against_measurements": {"summary": "This method failed its check, against internal photoemission from one group on 12 channels and photoemission from seven groups on silicon. Between channels, a change in the insulator's conduction edge over the channel's valence edge was 0.68 eV off (root mean square), where 0.5 was allowed and predicting no change gives 0.70. A change of insulator was 0.69 eV off for electrons, against 0.64, and 0.87 for holes, against 0.92. Without silica, both were about twice as far off as predicting no change. Against internal photoemission, the conduction edges of insulators other than silica lay 0.5 eV too low on silicon, on average, and 0.5 eV too high on germanium. Barriers for holes were 0.7 eV too high on average, and Al₂O₃'s and HfO₂'s on silicon 0.9 to 2.3 eV too high. Nine of the alloy channels weren't compared, SiGe among them. The channel's gap, which the barrier for electrons subtracts, is unchecked, as are the density, the permittivity and the bonds.", "properties": {}}, "caveats": ["The potential feels no long-range field, and it sets where the ions near the interface end up, and so the interface's dipole. Melting eight pairs again in r²SCAN moved their mean barriers by up to 0.7 eV, and the standard errors leave that out.", "A stack has a gap if r²SCAN gives it over 0.3 eV at its one k-point. The others are averaged in, and the mean is unsound if they are the majority.", "By our own rule, a cell is partly crystallised if its cations' strongest Bragg peak is over half a perfect crystal's. Glassy ones have 0.15 to 0.4 of it, and some lie between.", "The hybrid's gaps of these glasses can miss those of real films by about 2 eV either way. Silica's is 9.9 eV against a measured 8.9 (Afanas'ev and Stesmans, 2000)."], "percent_of_stacks_with_a_gap": 90.0, "channel_gap_ev": 0.881, "values": {"electron_barrier_ev": 2.544, "hole_barrier_ev": 4.9, "insulator_gap_ev": 8.324, "density_g_cm3": 2.361, "optical_permittivity": 2.344}, "standard_errors_of_sampling": {"electron_barrier_ev": 0.25, "hole_barrier_ev": 0.25, "insulator_gap_ev": 0.088, "density_g_cm3": 0.045, "optical_permittivity": 0.026}, "standard_deviation_between_stacks_ev": 0.763, "with_the_glass_edges_from": {"r2scan": {"electron_barrier_ev": 1.496, "hole_barrier_ev": 2.41}, "hse06": {"electron_barrier_ev": 1.757, "hole_barrier_ev": 3.281}, "dielectric_dependent_pbe0_at_rest": {"electron_barrier_ev": 2.696, "hole_barrier_ev": 4.964}}, "partly_crystallised_but_counted_with_the_rest": {"stacks": "0 of 10", "cells_of_the_glass": "0 of 6"}, "definitions": "The barrier for holes is the channel's valence edge less the insulator's, and that for electrons is the insulator's conduction edge less the channel's. By our own rule, the glass's valence edge passes over one filled level for every 20 anions, which in oxides usually puts it 0.2 to 0.7 eV under the highest, and with nitrogen can put it further. Its conduction edge passes over up to as many empty levels that are spread over fewer than ten atoms.", "run_times": ["r²SCAN and HSE06 on the channel's crystal in our DFT code (8 atoms): 40 s on 16 vCPUs (AMD EPYC).", "melt, quench and vibrations of the glass with PET-MAD, 6 runs (125 atoms): 1,230 to 2,895 s each on 4 vCPUs (AMD EPYC, Intel Xeon).", "r²SCAN relaxation of the glass in our DFT code, 6 runs (125 atoms): 151 to 278 s each on 16 vCPUs (AMD EPYC).", "levels of the glass in our DFT code, once with HSE06 and twice with dielectric-dependent PBE0, 6 runs (125 atoms): 172 to 465 s each on 16 vCPUs (AMD EPYC, Intel Xeon).", "melt and quench of the insulator on the channel with PET-MAD, 10 runs (254 atoms): 1,267 to 2,051 s each on 16 vCPUs (AMD EPYC).", "r²SCAN relaxation of the stack in our DFT code, 10 runs (254 atoms): 159 to 677 s each on 16 vCPUs (AMD EPYC, Intel Xeon)."]}